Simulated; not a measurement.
{"formula": "NpHf2Se6", "space_group": "C2/m", "property": "magnetic ordering temperature, exchange couplings and magnons", "method": {"name": "r²SCAN linear response, with a classical Monte Carlo", "program": "The DFT code and UppASD 6.0.2", "known_error": "Our tests had too few crystals with such spins to give its error."}, "notes": ["These values belong to the calculated collinear order, which may well not be the real one, and another order would have others.", "The spins are turned slightly, with all the electrons free to relax, and the energy is mapped on E = −Σ J e·e over pairs of unit vectors, so a positive J favours parallel spins.", "The response is on a k-mesh of 48 points, with 192 empty bands and a smearing of 0.05 eV.", "The Curie–Weiss temperature is much rougher than an ordering temperature, and can have the wrong sign where couplings compete.", "With the same couplings, quantum spins S would have mean-field and Curie–Weiss temperatures (S + 1)/S times as large as these classical ones.", "The remaining notes are on the crystal's structure and ground state.", "A partly filled 5f shell has several states in r²SCAN, and a calculation can end in one that is up to 0.1 eV per atom above the lowest, with another gap and another ranking of the magnetic orders.", "The ground state's moments on neptunium are the spins alone, without the orbital moments that spin–orbit coupling brings. The real moments on neptunium, and their order, may be quite different, or they may vanish.", "r²SCAN puts the filled 5f levels of neptunium too high and the empty ones too low, so the real gap may be much wider than r²SCAN's.", "r²SCAN+rVV10 can choose the wrong magnetic order, or give one to a crystal that really has none."], "caution": "Some of these results are doubtful; see the notes after them.", "structure": {"cell": {"a": 16.806, "b": 3.871, "c": 7.763, "beta": 102.48}, "sites": [["Np", "2a", 0, 0, 0], ["Hf", "4i", 0.3295, 0, 0.6585], ["Se", "4i", 0.1717, 0, 0.1021], ["Se", "4i", 0.1677, 0, 0.5815], ["Se", "4i", 0.4919, 0, 0.7348]], "relaxed_in": "r²SCAN+rVV10", "starting_structure": "a calculated one from the Alexandria database"}, "values": {"neel_temperature_K": null}, "ground_state": {"method": "r²SCAN+rVV10", "program": "dft", "energy_above_hull_meV_per_atom": 63, "magnetic_order": "antiferromagnetic"}, "notes_on_the_results": {"notes": ["Because of the f moments of Np, none of the figures below is given as a value.", "In this calculation it is an insulator. Its spins are Np 3.01 μB, with what they induce around them. Spin–orbit coupling is left out, and the functional describes the f moments of Np badly, so what follows may be far from the truth.", "The chief couplings in meV, each with the first atom's number of such neighbours and how their spins lie: Np–Np +1.48 (2 at 3.87 Å, opposed), −0.38 (2 at 7.74 Å, parallel), −0.26 (2 at 7.76 Å, opposed), −0.23 (4 at 11.68 Å, half opposed).", "All of one atom's couplings add up to: Np −3.07 meV. In such a sum each counts as positive where it favours this order. The model fades them out between 7 and 14 Å, and each sum is of the faded ones, though the chief couplings are given whole. In the model, parallel spins lie 2.3 meV per spin below this order, with the structure held.", "Cooled in UppASD, the model ends in another collinear order, 3.0 meV per spin below this order. In that state the Np–Np pairs at 3.87 Å that are opposed in this order have a mean cosine of +1.00, and the Np–Np pairs at 11.68 Å that are parallel in this order have a mean cosine of −1.00.", "In a classical Monte Carlo (UppASD) the cooled state orders at 5.0 K, against 11 K in mean field. That state isn't the collinear order that was calculated. Couplings from small turns may not hold so far from the calculated order, so they suggest only that turning some spins would lower it. The order's stiffness depends on distant couplings, which fade out of the model between 7 and 14 Å, so the Monte Carlo's figure is rough. The Curie–Weiss temperature is +5.6 K for these classical spins.", "In our tests this response put near neighbours' couplings up to about 4 meV too far in favour of the order that it started from. With couplings as weak as these, that can decide whether the order is stable, and raise its temperature and its magnons' energies and speeds."]}, "run_times": {"this_property": ["r²SCAN single point (18 atoms, 36 k-points, spin-polarised, light settings): 4.6 min on 16 vCPUs (Intel Xeon).", "r²SCAN single point with exchange couplings (18 atoms, 48 k-points, spin-polarised): 17 min on 32 vCPUs (Intel Xeon).", "UppASD, classical Heisenberg Monte Carlo temperature scan with the model's ground state (2 spins and 48 couplings per cell, supercells of some thousands of spins): 39 s on 16 vCPUs (AMD EPYC).", "Together these used 11 vCPU-hours."]}}